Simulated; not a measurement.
{"formula": "Cu3Ni4NbO12", "space_group": "Im-3", "property": "magnetic ground state among collinear orders", "method": {"name": "r²SCAN+U (U = 3 eV on Cu and 2.4 eV on Ni)", "program": "dft", "known_error": "On oxides and halides with a U in our tests, it told rightly whether a magnet has a net moment or is an antiferromagnet in 158 of 184, missed measured ordered moments by 0.3 μB on average, and gave an order to 10 of 11 that really have none. Its competing phases and elements may have used any of our builds. Put on one zero, their energies agreed within 0.13 meV per atom in nine of ten, but about one magnetic run in fifty ended in another state."}, "notes": ["The moments are spins alone, and a site's is that within a sphere whose radius is about 0.4 of its atom's shortest bond.", "The polarisation is averaged over about 0.1 eV."], "caution": "Some of these results are doubtful; see the notes after them.", "structure": {"cell": {"a": 7.14}, "sites": [["Cu", "6b", 0, 0.5, 0.5], ["Ni", "8c", 0.25, 0.25, 0.25], ["Nb", "2a", 0, 0, 0], ["O", "24g", 0, 0.1667, 0.287]], "relaxed_in": "r²SCAN+U (U = 3 eV on Cu and 2.4 eV on Ni)", "starting_structure": "a calculated one from the Open Quantum Materials Database"}, "values": {"magnetic_order": "ferromagnetic", "kind_of_order_is_decided_in_this_method": true, "net_moment_μB_per_formula_unit": 6.0, "magnetisation_T": 0.38, "site_moments_μB": {"Cu": 0.54, "Ni": 1.08, "Nb": 0.04}, "spin_polarisation_at_fermi_level_percent": 100, "whole_band_gap_of_the_insulating_spin_eV": 2.15, "list_of_orders": [{"order": "parallel spins", "energy_meV_per_magnetic_atom": 0}, {"order": "spins opposed in 1/3 of the Cu–Ni pairs at 3.09 Å and none of the Ni–Ni pairs at 3.57 Å", "energy_meV_per_magnetic_atom": 10.8}, {"order": "spins opposed in 2/3 of the Cu–Ni pairs at 3.09 Å and none of the Ni–Ni pairs at 3.57 Å", "energy_meV_per_magnetic_atom": 24}, {"order": "Cu opposed to Ni (spins opposed in all of the Cu–Ni pairs at 3.09 Å and none of the Ni–Ni pairs at 3.57 Å)", "energy_meV_per_magnetic_atom": 39}]}, "ground_state": {"method": "r²SCAN+U", "program": "dft", "energy_above_hull_meV_per_atom": 180}, "notes_on_the_results": {"notes": ["By their coarse meshes of k-points, the list's energies can be several meV off.", "This is the lowest state found from nine collinear starts. The list's distances and energies, per Cu or Ni atom, are from rougher runs with fewer k-points, on the structure relaxed from parallel spins. With the two compared states relaxed and with the full k-points, the best other state lies 8.0 meV per Cu or Ni atom higher. The list leaves out further states, from +49 up.", "The Ni ions lie on a symmetry axis and, by a rough count from the net moment, may have their d level partly filled, and no run started from a Jahn–Teller distortion that alternates from ion to ion. So r²SCAN+U could have missed a gap that needs such a distortion, or an order of the orbitals or charges.", "The electrons with a U may settle in several states, and this is the lowest that a search found in this cell.", "It is a half-metal, with its gap in the minority spin.", "The crystal comes out as a metal with its U, which suits insulators: a U favours moments, and an order of charges or orbitals that would open a gap can be missed."]}}